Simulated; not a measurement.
{"formula": "KLiTe", "space_group": "P4/nmm", "property": "phonon spectrum", "method": {"name": "harmonic phonons by finite displacements in r²SCAN+rVV10", "program": "The DFT code for the forces and phonopy 4.13 for the interpolation, with our own scripts for the force constants and sums", "known_error": "In our tests of r²SCAN on insulators without moments, the highest optical frequency at Γ, without any longitudinal shift, was typically 1.3% from the measured one (91 crystals) and the entropy at 298 K 1.2% (62), with nine in ten within about 6 and 4%, but one soft polar mode was 30% too low."}, "notes": ["The force constants are from frozen waves at 10 distinct wavevectors, on a superlattice that is at least 19 Å across.", "The LO–TO splitting is from Born charges and ε∞ found by perturbation theory with r²SCAN.", "The optical frequencies at Γ are without the shift of the longitudinal modes.", "The sums over the modes are given whether or not the crystal survives to each temperature, and leave out anharmonicity and thermal expansion.", "An instability between the calculated wavevectors could be missed, as could a weak one to a uniform strain.", "The Debye temperature is that of a Debye spectrum with the same mean frequency, and can lie far from the usual one, which rests on the sound waves.", "The dispersion's lines are in the reciprocal axes of the conventional cell, and run from Γ up to the wave that doubles the primitive cell. A point with * is interpolated, which is least sure for the lowest branches, and can make a real mode imaginary. At ζ = 0 the longitudinal modes have their shift for that direction.", "The values leave out spin–orbit coupling.", "The remaining notes are on the crystal's structure and ground state.", "The gap in r²SCAN+rVV10 is typically 20 to 30% too narrow, by our tests.", "With spin–orbit coupling a gap in r²SCAN+rVV10 is usually too narrow, so it needn't be nearer the real one than the gap without."], "caution": "The crystal's structure or ground state is in some doubt; see the notes after the results.", "structure": {"origin_choice": 2, "cell": {"a": 4.806, "c": 7.647}, "sites": [["K", "2c", 0.25, 0.25, 0.3355], ["Li", "2a", 0.75, 0.25, 0], ["Te", "2c", 0.25, 0.25, 0.7999]], "relaxed_in": "r²SCAN+rVV10", "starting_structure": "a measured one from the Crystallography Open Database"}, "values": {"has_imaginary_modes": false, "highest_frequency_cm-1": 348, "optical_frequencies_at_gamma_cm-1": [71, 71, 94, 106, 111, 111, 116, 116, 117, 259, 259, 279, 291, 291, 337], "highest_longitudinal_frequency_at_gamma_cm-1": 348, "frequencies_at_zone_boundary_cm-1": {"Z": [27, 27, 62, 65, 65, 68, 107, 107, 119, 120, 120, 139, 259, 259, 279, 290, 290, 348], "R": [52, 52, 70, 70, 95, 95, 100, 100, 103, 103, 132, 132, 278, 278, 280, 280, 314, 314], "A": [63, 63, 80, 80, 83, 83, 112, 112, 117, 117, 121, 121, 252, 252, 276, 276, 335, 335], "X": [67, 67, 70, 70, 91, 91, 102, 102, 103, 103, 126, 126, 278, 278, 280, 280, 312, 312], "M": [71, 71, 73, 73, 93, 93, 105, 105, 105, 105, 129, 129, 252, 252, 276, 276, 339, 339]}, "dispersion_cm-1": {"(ζ, 0, 0)": {"ζ = 0": [0, 0, 0, 71, 71, 94, 106, 111, 116, 116, 117, 129, 259, 279, 291, 291, 302, 337], "ζ = 1/8*": [16, 20, 32, 71, 76, 92, 104, 110, 114, 115, 119, 131, 261, 278, 290, 290, 303, 334], "ζ = 1/4*": [35, 40, 59, 74, 85, 88, 103, 107, 108, 111, 122, 132, 266, 278, 287, 288, 304, 327], "ζ = 3/8*": [52, 58, 74, 74, 85, 90, 103, 104, 104, 106, 123, 130, 272, 278, 283, 283, 307, 319], "ζ = 1/2": [67, 67, 70, 70, 91, 91, 102, 102, 103, 103, 126, 126, 278, 278, 280, 280, 312, 312]}, "(ζ, ζ, 0)": {"ζ = 0": [0, 0, 0, 71, 71, 94, 106, 111, 116, 116, 117, 129, 259, 279, 291, 291, 302, 337], "ζ = 1/8*": [23, 28, 44, 75, 78, 91, 102, 110, 111, 116, 118, 132, 257, 280, 286, 292, 307, 331], "ζ = 1/4": [46, 51, 74, 84, 87, 88, 96, 105, 108, 113, 122, 130, 256, 273, 277, 290, 320, 324], "ζ = 3/8*": [65, 66, 75, 78, 89, 91, 100, 106, 110, 111, 126, 127, 254, 258, 275, 280, 333, 334], "ζ = 1/2": [71, 71, 73, 73, 93, 93, 105, 105, 105, 105, 129, 129, 252, 252, 276, 276, 339, 339]}, "(0, 0, ζ)": {"ζ = 0": [0, 0, 0, 71, 71, 94, 111, 111, 116, 116, 117, 142, 259, 259, 279, 291, 291, 348], "ζ = 1/8*": [10, 10, 17, 70, 70, 92, 110, 110, 117, 117, 117, 142, 259, 259, 279, 291, 291, 348], "ζ = 1/4*": [18, 18, 34, 68, 68, 87, 108, 108, 118, 119, 119, 141, 259, 259, 279, 291, 291, 348], "ζ = 3/8*": [25, 25, 50, 66, 66, 78, 108, 108, 119, 120, 120, 140, 259, 259, 279, 291, 291, 348], "ζ = 1/2": [27, 27, 62, 65, 65, 68, 107, 107, 119, 120, 120, 139, 259, 259, 279, 290, 290, 348]}}, "density_of_states": {"bin_width_cm-1": 20, "percent_of_modes": [0, 2, 7, 13, 15, 19, 11, 0, 0, 0, 0, 0, 4, 11, 8, 3, 6, 0]}, "mean_frequency_cm-1": 158, "mean_frequency_by_element_cm-1": {"K": 108, "Li": 284, "Te": 80}, "debye_temperature_of_the_mean_frequency_K": 302, "widest_gap_cm-1": 110, "branch_groups": [{"branches": 12, "range_cm-1": [0, 142], "kinetic_energy_percent": {"K": 49, "Te": 49}}, {"branches": 6, "range_cm-1": [252, 348], "kinetic_energy_percent": {"Li": 97}}], "zero_point_energy_meV_per_atom": 29.3, "vibrational_free_energy_meV_per_atom": {"50 K": 28, "100 K": 23, "200 K": 0, "298 K": -34, "600 K": -180, "1000 K": -433}, "vibrational_entropy_J_per_K_mol_atoms": {"50 K": 5.7, "100 K": 14.8, "200 K": 28.4, "298 K": 37.4, "600 K": 54.3, "1000 K": 66.9}, "isochoric_heat_capacity_J_per_K_mol_atoms": {"50 K": 9.8, "100 K": 16.6, "200 K": 21.9, "298 K": 23.4, "600 K": 24.5, "1000 K": 24.8}, "isochoric_specific_heat_at_298_K_J_per_g_K": 0.405, "mean_on_site_force_constant_N_per_m": {"K": 29, "Li": 34, "Te": 57}, "rms_displacement_along_one_axis_at_298_K_Å": {"K": 0.148, "Li": 0.15, "Te": 0.121}, "rms_displacement_along_one_axis_at_0_K_Å": {"K": 0.066, "Li": 0.096, "Te": 0.044}, "rms_displacement_by_axis_at_298_K_Å": {"K": {"c": 0.154, "perpendicular to c": 0.145}, "Li": {"c": 0.151, "perpendicular to c": 0.149}, "Te": {"c": 0.13, "perpendicular to c": 0.116}}}, "ground_state": {"method": "r²SCAN+rVV10", "program": "dft", "energy_above_hull_meV_per_atom": 0, "magnetic_order": "none"}, "notes_on_the_results": {"notes": ["The zone's boundary is listed only where a wave doubles the cell. The softest mode there has 80% of its kinetic energy on Te and 16% on K, and moves the atoms mostly perpendicular to c.", "The remaining notes are on the crystal's structure and ground state.", "Learned potentials relaxed some other structures of this formula and put them higher, and DFT didn't calculate them, so one may still be lower."]}, "run_times": {"this_property": ["r²SCAN+rVV10 single point, 7 runs (6 atoms, 128 k-points): 8 to 19 s each on 4 vCPUs (AMD EPYC), summing to 1.9 min.", "r²SCAN+rVV10 single point, 30 runs: from 10 s (12 atoms, 64 k-points) to 22 s (24 atoms, 32 k-points) on 16 vCPUs (AMD EPYC), summing to 7.8 min.", "r²SCAN DFPT permittivity and Born charges with their ground state (6 atoms, 75 k-points, further k-points of its own for the field's response): 20 s on 4 vCPUs (Intel Xeon).", "phonopy, phonon spectrum and thermal properties from given force constants (6 atoms): 2 s on 4 vCPUs (AMD EPYC).", "phonopy, phonon density of states from given force constants (6 atoms): 2 s on 4 vCPUs (AMD EPYC).", "phonopy, phonon dispersion from given force constants (6 atoms): 2 s on 4 vCPUs (AMD EPYC).", "Together these used 2.2 vCPU-hours."]}}